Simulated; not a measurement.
{"property": "XPS core-level shifts at a defect", "host": "bulk hexagonal BN", "formula": "BN", "space_group": "P6_3/mmc", "defect": "B on a site of N", "symbol": "B_N(0)", "charge": 0, "series": ["Core-level shifts of the host's atoms around native defects in bulk hexagonal BN"], "method": "Every value is calculated by DFT, and not measured, in the plane-wave PAW program VASP 6.6.1. The cell has 168 sites, on the measured lattice (Wyckoff, Crystal Structures, volume 1, 1963), with one mean-value k-point, a cutoff of 410 eV and the PAW files B_GW and N. The start is the lowest state of this charge in an earlier search of many sites, shapes and spins, in r²SCAN and HSE06. Its relaxation is in the meta-GGA r²SCAN, as a closed shell. That state's bonds, charges and core levels are used to choose at most three atoms, within 5.5 Å of the defect. On that structure, r²SCAN, the screened hybrid HSE06 and the GGA PBEsol give each one's binding energy as the difference of two total energies (ΔSCF), without and with a whole core hole. Its electron leaves the cell, the valence electrons relax, and the atoms and the other core electrons are held. The hole has no spin, and there is no spin–orbit coupling. Such an energy holds a constant of the PAW file, so only its shift is given, from a reference in the same supercell. Our own code aligns each cell with the perfect one by its far atoms' core levels, and takes out the potential of a charged defect's images, as Kumagai and Oba's point charges (Phys. Rev. B 89, 195205) in the crystal's calculated static permittivity. Bader charges are from critic2, with the smooth valence density summed in the whole density's basins, so they can differ from all-electron ones. The warm-ups start from neutral atoms' density, which in a charged cell draws a harmless warning from VASP's mixer (BRMIX).", "definitions": "A positive shift is to a higher binding energy. It's that between two peaks of one sample, with one Fermi level, in the limit of few defects. A defect that moves the Fermi level also moves all the peaks together, which isn't counted. A charged defect's own potential is counted, with no screening by free carriers or by a nearby defect of the other sign. The initial-state part is from the Kohn–Sham core level in the ground state, and the screening part is the rest, which is negative where the electrons screen the hole better than at the reference. The final state is the one that an SCF with a closed shell reached, and there are no satellites, widths or intensities. Few atoms lie beside a dilute defect, so a shift doesn't show that its peak could be seen. A small v is a vacancy.", "lab_check": "This method missed its lab check, whose mark was a mean miss of 25%. On 36 shifts of a host's atom with one or two known bonds changed, r²SCAN's mean miss was 0.63 eV, or 56% of the measured shifts' mean size (59% in HSE06 and 52% in PBEsol). Of the 34 that were measured at 0.3 eV or more, it gave 33 the right sign and 1 almost no shift, but it gave the smaller shift of Si–H in silicon the wrong sign. All are lines of O, C, Si, Ge or As, so no metal's line was checked, and none was measured at a lone defect in a bulk crystal. They are of the same bond at a surface, at an interface or in a film, where its strain, screening and charge differ. Our shift was too large in 13 of the 14 where our defect was charged (mostly O–H), and too small in 15 of the 22 where it was neutral. On 6 shifts between two forms of a guest, mostly in heavily doped or implanted samples, r²SCAN's mean miss was 2.55 eV (89%), with every sign right. Most of that miss is from two shifts in SiO₂ between forms of opposite charge, which it made about 2.5 times too large.", "known_error": "In our tests in r²SCAN, a cell about twice as large moved 35 shifts at 16 charged defects by a mean 0.02 eV (1.5% of their mean size) and at most 0.08, and 12 shifts at 6 neutral ones by a mean 0.04 eV (6%) and at most 0.15, at a deep defect in silicon. A cutoff of 600 eV with harder PAW files for the light elements moved 20 shifts by a mean 0.01 eV (0.7%). Like atoms' core levels in the perfect cells differ by up to 0.04 eV, and mostly by under 0.01, so a shift of under 0.1 eV means little. Searching 61 defects again, with three times the random moves, found a lower state at 7 of their 183 stable charges (4%).", "notes": ["In our test on one pair of gas molecules, the frozen core of this PAW file for B made the B 1s shift 7% larger than all-electron ΔSCF's in PySCF."], "lines": [{"line": "B 1s", "atom": "B1", "which": "part of the defect itself, on no site of B's own or sharing one", "neighbours_in_r²SCAN": "3 B at 1.60 Å", "against": "the line of B in the perfect crystal", "note": "With the hole the far atoms feel only part of the charge that they do of a hole in the perfect crystal (58% in r²SCAN). So some charge may have fallen towards that hole, or another final state may lie close by, and this shift is less sure.", "shift_eV": {"r²SCAN": -4.0, "HSE06": -3.69}, "no_value": {"PBEsol": "With the core hole, the far atoms feel about half of the usual charge or less, by a rough test of ours. So unless a filled defect level is only polarised, the valence band may have given the defect much of an electron, leaving a hole spread over the cell, whose energy this cell can't give."}, "agreement_between_methods": "The two methods agree on the sign. They span 0.31 eV, or 8% of their mean size.", "parts_in_r²SCAN_eV": {"initial_state": -3.38, "screening": -0.62}, "alignment_and_images_included_in_r²SCAN_eV": 0.01, "reference_sites_in_r²SCAN": [{"neighbours": "3 N at 1.45 Å", "Bader_charge_e": 2.22}]}, {"line": "N 1s", "atom": "N6", "which": "of the N at and around the defect, the one with the largest initial-state shift, which is on or near a site of its own, 2.6 Å from the nearest part of the defect", "neighbours_in_r²SCAN": "3 B at 1.43 to 1.47 Å", "against": "the line of N in the perfect crystal", "shift_eV": {"r²SCAN": -0.26, "HSE06": -0.23, "PBEsol": -0.26}, "agreement_between_methods": "The three methods agree on the sign. They span 0.03 eV, or 12% of their mean size.", "parts_in_r²SCAN_eV": {"initial_state": -0.16, "screening": -0.1}, "alignment_and_images_included_in_r²SCAN_eV": 0.01, "reference_sites_in_r²SCAN": [{"neighbours": "3 B at 1.45 Å", "Bader_charge_e": -2.22}]}, {"line": "B 1s", "atom": "B13", "which": "of the B at and around the defect, the one with the largest positive initial-state shift, which is on or near a site of its own, 2.9 Å from the nearest part of the defect", "neighbours_in_r²SCAN": "3 N at 1.45 to 1.47 Å", "against": "the line of B in the perfect crystal", "shift_eV": {"r²SCAN": 0.08, "HSE06": 0.11, "PBEsol": 0.07}, "agreement_between_methods": "The three methods don't settle the sign, as at least one is within 0.1 eV of zero. They span 0.04 eV.", "parts_in_r²SCAN_eV": {"initial_state": 0.15, "screening": -0.07}, "alignment_and_images_included_in_r²SCAN_eV": 0.01, "reference_sites_in_r²SCAN": [{"neighbours": "3 N at 1.45 Å", "Bader_charge_e": 2.22}]}], "structure_in_r²SCAN": {"shape": "One B lies 0.35 Å from a 3-fold site of N, with 3 B at 1.60 Å.", "largest_force_eV_per_Å": 0.02, "triplet_above_the_closed_shell_at_this_structure_and_k_point_eV": 1.14, "nearest_and_most_shifted_atoms": {"columns": "atom, x, y and z (Å from the defect's middle), and initial-state shift (eV; B 1s and N 1s) from its own site in the perfect crystal, or for one of the defect's own atoms from its reference", "rows": ["B1 0.000 0.000 0.000 -3.38", "B2 0.000 -1.586 -0.175 -1.55", "B3 -1.375 0.792 -0.176 -1.57", "B4 1.375 0.792 -0.178 -1.57", "N5 -1.300 2.218 -0.302 -0.16", "N6 1.300 2.218 -0.302 -0.16", "N7 -1.274 -2.233 -0.301 -0.15", "N8 1.275 -2.233 -0.300 -0.15", "N9 -2.573 0.015 -0.300 -0.15", "N10 2.574 0.015 -0.300 -0.15", "B11 0.000 2.894 -0.309 +0.14", "B12 -2.511 -1.448 -0.306 +0.15", "B13 2.512 -1.448 -0.306 +0.15", "B14 -0.004 -0.019 2.988 +0.13", "N15 1.249 0.705 2.985 +0.13", "N16 -1.256 0.705 2.986 +0.13", "B17 2.542 2.927 -0.358 -0.20", "B18 -2.541 2.927 -0.358 -0.20", "B19 -3.809 0.735 -0.356 -0.19", "B20 3.809 0.734 -0.356 -0.19"]}, "primitive_cell_Å": ["2.5040 0.0000 0.0000", "-1.2520 2.1685 0.0000", "0.0000 0.0000 6.6610"], "supercell_matrix": [[-2, 3, -1], [-2, 3, 1], [5, 3, -1]], "nearest_image_Å": 12.8}, "run_times": ["r²SCAN relaxation in VASP, with core levels and a triplet's single point (168 atoms): 1,214 s on 16 vCPUs (AMD EPYC).", "r²SCAN relaxation of the perfect cell in VASP, with core levels (168 atoms): 107 s on 16 vCPUs (AMD EPYC).", "r²SCAN single point in VASP, and its Bader charges in critic2, 2 runs (168 atoms): 143 to 213 s each on 16 vCPUs (AMD EPYC, Intel Xeon).", "r²SCAN single points without a core hole and with each, in VASP, from a semilocal warm-up, 3 runs (168 atoms): 393 to 498 s each on 16 vCPUs (AMD EPYC, Intel Xeon).", "HSE06 single point without a core hole, in VASP, from a semilocal warm-up, 2 runs (168 atoms): 338 to 569 s each on 16 vCPUs (AMD EPYC, Intel Xeon).", "HSE06 single point with a core hole, in VASP, from a semilocal warm-up, 5 runs (168 atoms): 320 to 485 s each on 16 vCPUs (AMD EPYC, Intel Xeon).", "PBEsol single points without a core hole and with each, in VASP, from a semilocal warm-up, 3 runs (168 atoms): 134 to 194 s each on 16 vCPUs (AMD EPYC).", "PBEsol single point without a core hole, in VASP, from a semilocal warm-up (168 atoms): 57 s on 16 vCPUs (AMD EPYC)."]}